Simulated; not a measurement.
{"formula": "Rb2GaSb2", "space_group": "Pnma", "property": "refractive index and optical absorption", "method": {"name": "r²SCAN+rVV10 by independent particles, moved to HSE06's gap, without excitons, local fields, phonons or spin–orbit coupling", "program": "dft", "known_error": "In our tests on 54 crystals with direct gaps over 1.2 eV, it missed the refractive index measured below the gap by 3% on average, while Abbe numbers were about a quarter too high, and absorption near the edge was often only half the measured."}, "notes": ["Local fields, which are strong in a molecule or a molecular ion, would lower the index most along its bonds, and can halve the birefringence. If p, d or f levels of Sb form a band edge, spin–orbit coupling mixes them, which can brighten a weak or forbidden transition, though not one that parity forbids, and can shrink the spread between polarisations.", "The onsets share the error of HSE06's gap. In our tests on 150 semiconductors to which it gave 1 to 4 eV, HSE06 missed the measured gap by 0.3 eV on average, and was up to about 1 eV too narrow in ionic ones.", "Coordinates of k are in the reciprocal axes of the conventional cell.", "The remaining notes are on the crystal's structure and ground state.", "Without spin–orbit coupling, a narrow gap in r²SCAN+rVV10 of a compound of Sb, Te, Hg or Tl can be too wide as well as too narrow."], "caution": "Some of these results are doubtful; see the notes after them.", "values": {"refractive_index_at_long_wavelengths": 2.75, "electronic_permittivity": 7.56, "refractive_index_at_589_nm": 3.33, "refractive_index_at_589_nm_by_polarisation": {"along a": 4.12, "along b": 2.46, "along c": 3.22}, "birefringence_at_long_wavelengths": 0.886, "birefringence_at_589_nm": 1.66, "abbe_number": null, "onset_of_direct_absorption_at_1_per_μm_eV": 1.55, "onset_above_band_gap_eV": 0.09, "onset_of_direct_absorption_at_10_per_μm_eV": 1.98, "direct_absorption_at_589_nm_per_μm": 21, "efficiency_of_an_ideal_solar_cell_0.5_μm_thick_by_direct_absorption_percent": 29.9}, "structure": {"cell": {"a": 15.417, "b": 10.709, "c": 9.229}, "sites": [["Rb", "8d", 0.0192, 0.0337, 0.2205], ["Rb", "8d", 0.2278, 0.5345, 0.6102], ["Ga", "4c", 0.0921, 0.25, 0.6037], ["Ga", "4c", 0.3182, 0.25, 0.7797], ["Sb", "4c", 0.1537, 0.25, 0.8623], ["Sb", "4c", 0.1936, 0.25, 0.3833], ["Sb", "4c", 0.3619, 0.25, 0.5087], ["Sb", "4c", 0.434, 0.25, 0.986]], "relaxed_in": "r²SCAN+rVV10", "starting_structure": "a measured one from the Crystallography Open Database"}, "ground_state": {"method": "r²SCAN+rVV10", "program": "dft", "energy_above_hull_meV_per_atom": 0, "magnetic_order": "none"}, "notes_on_the_results": {"notes": ["Every transition is moved up by 0.33 eV, which makes the least direct gap 1.47 eV, as in HSE06. That is also its band gap, to within 0.02 eV.", "The transition across r²SCAN+rVV10's least direct gap, at a point near k = (0, 0, 0.22), is weak: its Kane energy 2|p|²/m is 0.18 eV, as a mean over polarisations (0.54 along a, 0.00 along b and 0.00 along c). The first transition at that point whose mean Kane energy is 1 eV or more lies 0.54 eV higher.", "Some polarisation reaches 1 per μm at 1.48 eV, and at 1.79 eV all of them do, a spread of 0.30 eV. By axis, it is first reached at 1.48 eV along a, 1.79 eV along b and 1.56 eV along c.", "Up to 8 eV, the mean ε₂, smoothed by 0.1 eV, has peaks of 5.0 at 2.1 eV and 11 at 3.7 eV.", "Light of 589 nm lies above the direct gap, so the index there is the real part of a complex one, which we haven't tested and which can change fast with the wavelength. The mean index rises by 0.0776 from 656 to 486 nm, for an Abbe number of 29.5, which doesn't count, since the crystal absorbs at or near those wavelengths.", "Sunlight (AM1.5G) offers 30.5 mA/cm² above the band gap of 1.46 eV, of which a film 500 nm thick on a mirror, with no reflection at its front, absorbs 28.0. With only the radiative loss of a perfect absorber with that gap, a film's efficiency would be 29.9%."]}, "run_times": {"this_property": ["HSE06 single point with band energies (40 atoms, 4 k-points, bands at 9 k-points): 1.7 min on 32 vCPUs (Intel Xeon).", "r²SCAN+rVV10 single point with independent-particle optics (40 atoms, 18 k-points, 498 bands, k·p interpolation between the k-points): 2.3 min on 16 vCPUs (Intel Xeon).", "r²SCAN+rVV10 single point with independent-particle optics (40 atoms, 18 k-points, 1 k-point for the optics, 68 empty bands): 84 s on 16 vCPUs (Intel Xeon).", "Together these used 1.9 vCPU-hours."]}}